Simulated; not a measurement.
{"formula": "La4As3Se", "space_group": "I4/mmm", "property": "plasma frequency and Fermi velocity", "method": {"name": "r²SCAN+rVV10", "program": "The DFT code and BoltzTraP2 26.3.1", "known_error": "In our tests on 28 metals, its plasma frequencies missed the measured ones by 13% in the median and were mostly too high, most of all in the magnets Fe and FeSn, at 1.7 and 2.6 times the measured."}, "notes": ["BoltzTraP2 interpolated the bands from 288 irreducible k-points. The sums over the Fermi surface are at 300 K, without spin–orbit coupling. The plasma frequency is Drude's, unscreened. All electrons are taken to have one mean free path λ, which isn't calculated. Correlations that make electrons heavier are left out."], "values": {"plasma_frequency_eV": 3.21, "rms_fermi_velocity_1e5_m_per_s": 6.62, "resistivity_times_mean_free_path_1e-16_ohm_m2": 31.7, "lowest_plasma_frequency_eV": 3.06, "highest_plasma_frequency_eV": 3.28, "resistivity_times_mean_free_path_along_best_axis_1e-16_ohm_m2": 30.2, "resistivity_times_mean_free_path_along_worst_axis_1e-16_ohm_m2": 35.3}, "structure": {"cell": {"a": 6.149, "c": 12.294}, "sites": [["La", "4c", 0, 0.5, 0], ["La", "4e", 0, 0, 0.2465], ["As", "2a", 0, 0, 0], ["As", "4d", 0, 0.5, 0.25], ["Se", "2b", 0, 0, 0.5]], "relaxed_in": "r²SCAN+rVV10", "starting_structure": "a calculated one from the Alexandria database"}, "ground_state": {"method": "r²SCAN+rVV10", "program": "dft", "energy_above_hull_meV_per_atom": 1, "magnetic_order": "none"}, "notes_on_the_results": {"notes": ["The plasma frequency is 3.28 eV in the ab plane and 3.06 along c, with a root mean square of 3.21. On their own k-mesh, these sums have 0.26 states per eV and atom at the Fermi level.", "The resistivity times λ is 30.2 × 10⁻¹⁶ Ω m² in the ab plane and 35.3 along c, with a harmonic mean of 31.7."]}, "run_times": {"this_property": ["r²SCAN+rVV10 single point with band energies (8 atoms, 200 k-points, bands at 46 k-points): 19 s on 4 vCPUs (AMD EPYC).", "r²SCAN+rVV10 single point with band energies, 4 runs (8 atoms, 200 k-points): from 10 s (bands at 100 k-points) to 27 s (bands at 320 k-points) on 16 vCPUs (AMD EPYC), summing to 73 s.", "BoltzTraP2, band interpolation and Boltzmann transport, 3 runs (8 atoms, 4 bands): from 6 s (46 irreducible k-points) to 7 s (288 irreducible k-points) on 4 vCPUs (AMD EPYC), summing to 20 s.", "Together these used 22 vCPU-minutes."]}}